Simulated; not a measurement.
{"formula": "WN", "space_group": "P-6m2", "property": "surface energy and work function", "of": {"face": "(1 0 -1 0)", "terminations": ["W, with N at 0.82 Å beneath it as cut", "N, with W at 0.82 Å beneath it as cut"]}, "method": {"name": "r²SCAN on a slab", "program": "dft", "known_error": "In our r²SCAN tests, work functions were 0.2 eV too low on average and up to 0.7 (37 faces of 16 crystals), and five elements' mean surface energies within 21% of measurement; compounds' are untested."}, "notes": ["The surface stress is rough: in our test on one face of a metal, it went from 0.8 to 1.9 N/m with the mesh and the thickness.", "The cut breaks 24.3 W–N (2.19 Å) and 24.3 W–W (2.85 Å) bonds per nm², for the two new faces together.", "The slab's two sides differ, so its energy and stress are their means, and any pair of numbers is in the order of the terminations.", "The slab is bare and stoichiometric. A learned potential (PET-OMat) chose its cut and starting positions, from which r²SCAN relaxed it, with its middle held. A reconstruction may have been missed, and no other thickness was tried.", "The values leave out spin–orbit coupling.", "The remaining notes are on the crystal's structure and ground state.", "A real form can lie above another if it is made at high pressure or temperature. DFT can also misrank two forms, as r²SCAN puts rutile above anatase, and hcp Co above bcc."], "structure": {"cell": {"a": 2.852, "c": 2.891}, "sites": [["W", "1a", 0, 0, 0], ["N", "1d", "1/3", "2/3", 0.5]], "relaxed_in": "r²SCAN", "starting_structure": "a calculated one from the Materials Project", "slab": {"atoms": 12, "thickness_A": 14.8, "surface_cell": {"a": 2.85, "b": 2.89, "gamma": 90.0}}}, "values": {"mean_surface_energy_J_per_m2": 1.54, "work_function_eV": [4.93, 5.03], "mean_tensile_surface_stress_averaged_over_directions_N_per_m": 6.0, "outer_atoms_move_out_from_slab_middle_A": [{"W": -0.08}, {"N": -0.13}]}, "measured": ["Measured on WN (phase not stated): work function 5 eV.", "Measured on WN (phase not stated): work function 5 eV (capacitor top electrode material)."], "ground_state": {"method": "r²SCAN", "program": "dft", "energy_above_hull_meV_per_atom": 326, "magnetic_order": "none"}, "notes_on_the_results": {"notes": ["The remaining notes are on the crystal's structure and ground state.", "The crystal lies 326 meV per atom above another structure of this formula, one from OQMD in space group Pm-3m."]}, "run_times": {"this_property": ["The learned potential PET-OMat, first guess at the structure, which DFT may not use (2 atoms): 7 s on 4 vCPUs (AMD EPYC).", "The learned potential PET-OMat, screening and relaxations of candidate slabs, 3 runs (at most 112 atoms): from 27 s (1 face) to 2.0 min (12 faces) on 16 vCPUs (AMD EPYC), summing to 3.0 min.", "r²SCAN relaxation in a fixed cell, 3 runs (cell with vacuum): from 61 s (12 atoms, 169 k-points, 5 steps) to 5.3 min (20 atoms, 104 k-points, 11 steps) on 16 vCPUs (Intel Xeon), summing to 7.8 min.", "r²SCAN single point, 2 runs (cell with vacuum): 38 s (16 atoms, 361 k-points) and 49 s (20 atoms, 209 k-points) on 16 vCPUs (Intel Xeon).", "r²SCAN single point, 4 runs: from 19 s (2 atoms, 9,747 k-points) to 45 s (2 atoms, 12,635 k-points) on 4 vCPUs, summing to 2.1 min.", "Together these used 3.4 vCPU-hours.", "These runs were for 3 cuts of its faces together."]}}